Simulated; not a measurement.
{"formula": "WMoRuRh", "space_group": "Pmmm", "property": "electric field gradients and quadrupole couplings", "method": {"name": "r²SCAN", "program": "dft", "known_error": "In our tests on 74 crystals, 83 quadrupole couplings of various elements lay typically 10% from the measured ones, and within 25% four times in five, though small ones can be far off."}, "notes": ["The gradients are for atoms at rest. Vzz is the tensor's principal value of largest size. A coupling is the size of eQVzz/h, for the isotope's tabulated quadrupole moment Q (Stone, IAEA, INDC(NDS)-0833, 2021).", "Spin–orbit coupling is left out, which can move the gradients at and beside W. In our tests it moved some heavy elements' by next to nothing, and Bi's in Bi₂Se₃ by over half.", "We haven't compared a gradient at W with measurement, so the known error doesn't cover it."], "caution": "Some of these results are doubtful; see the notes after them.", "values": {"sites": {"W": {"Vzz_1e21_V_per_m2": 2.44, "asymmetry": 0.85}, "Mo": {"Vzz_1e21_V_per_m2": 2.26, "asymmetry": 0.27, "Vzz_axis": "along a", "isotope": "95Mo", "quadrupole_coupling_size_MHz": 1.2, "highest_NQR_line_MHz": 0.355}, "Ru": {"Vzz_1e21_V_per_m2": 1.11, "asymmetry": 0.7, "isotope": "101Ru", "quadrupole_coupling_size_MHz": 12.4, "highest_NQR_line_MHz": 3.44}, "Rh": {"Vzz_1e21_V_per_m2": 1.89, "asymmetry": 0.04}}}, "structure": {"cell": {"a": 3.827, "b": 3.903, "c": 3.909}, "sites": [["W", "1a", 0, 0, 0], ["Mo", "1g", 0, 0.5, 0.5], ["Ru", "1d", 0.5, 0, 0.5], ["Rh", "1f", 0.5, 0.5, 0]], "relaxed_in": "r²SCAN", "starting_structure": "a calculated one from the Alexandria database"}, "ground_state": {"method": "r²SCAN", "program": "dft", "energy_above_hull_meV_per_atom": 82, "magnetic_order": "none"}, "notes_on_the_results": {"notes": ["By Löwdin's projections, Mo's d orbitals hold 5.24 electrons, and dxy + dx²−y² − (dxz + dyz)/2 − dz² is +0.15, with z along the axis of Vzz. These counts move charge from anions to cations, so they compare only between sites with like neighbours, and to about 0.03 electron. A positive imbalance makes Vzz more positive, but uneven p orbitals, which aren't counted, often outweigh it.", "At W, Ru and Rh, a coarser mesh of k-points may change the gradient by up to a quarter, or by 0.04 × 10²¹ V/m² where it is small.", "Where the asymmetry is near 1, Vzz's sign and axis say little."]}, "run_times": {"this_property": ["r²SCAN single point with electric field gradients, 2 runs (4 atoms): 13 s (6,720 k-points) and 24 s (16,800 k-points) on 16 vCPUs (AMD EPYC).", "r²SCAN single point (4 atoms, 3,456 k-points): 40 s on 4 vCPUs (AMD EPYC).", "Together these used 13 vCPU-minutes."]}}